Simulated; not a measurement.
{"formula": "Ba2IBrF2", "space_group": "P4mm", "property": "electric field gradients and quadrupole couplings", "method": {"name": "r²SCAN+rVV10", "program": "dft", "known_error": "In our tests on 74 crystals, 83 quadrupole couplings of various elements lay typically 10% from the measured ones, and within 25% four times in five, though small ones can be far off."}, "notes": ["The gradients are for atoms at rest. Vzz is the tensor's principal value of largest size. A coupling is the size of eQVzz/h, for the isotope's tabulated quadrupole moment Q (Stone, IAEA, INDC(NDS)-0833, 2021). A site's number counts its element's sites in the structure's order.", "Spin–orbit coupling is left out, which can move the gradients at and beside I. In our tests it moved some heavy elements' by next to nothing, and Bi's in Bi₂Se₃ by over half.", "The remaining notes are on the crystal's structure and ground state.", "The gap of a halide in r²SCAN+rVV10 is typically 25 to 35% too narrow, by our tests.", "With spin–orbit coupling a gap in r²SCAN+rVV10 is usually too narrow, so it needn't be nearer the real one than the gap without."], "caution": "Some of these results are doubtful; see the notes after them.", "values": {"sites": {"Ba1": {"Vzz_1e21_V_per_m2": 4.41, "asymmetry": 0.0, "isotope": "137Ba", "quadrupole_coupling_size_MHz": 25.2, "highest_NQR_line_MHz": 12.6}, "Ba2": {"Vzz_1e21_V_per_m2": 6.92, "asymmetry": 0.0, "isotope": "137Ba", "quadrupole_coupling_size_MHz": 39.5, "highest_NQR_line_MHz": 19.8}, "I": {"Vzz_1e21_V_per_m2": -0.041, "asymmetry": 0.0, "isotope": "127I", "quadrupole_coupling_size_MHz": 0.688, "highest_NQR_line_MHz": 0.206}, "Br": {"Vzz_1e21_V_per_m2": -2.77, "asymmetry": 0.0, "Vzz_axis": "along c", "isotope": "79Br", "quadrupole_coupling_size_MHz": 20.7, "highest_NQR_line_MHz": 10.3}, "F": {"Vzz_1e21_V_per_m2": -0.59, "asymmetry": 0.83}}}, "structure": {"cell": {"a": 4.556, "c": 7.802}, "sites": [["Ba", "1a", 0, 0, 0], ["Ba", "1b", 0.5, 0.5, 0.3538], ["I", "1a", 0, 0, 0.5435], ["Br", "1b", 0.5, 0.5, 0.8537], ["F", "2c", 0.5, 0, 0.1819]], "relaxed_in": "r²SCAN+rVV10", "starting_structure": "a calculated one from the Materials Project"}, "ground_state": {"method": "r²SCAN+rVV10", "program": "dft", "energy_above_hull_meV_per_atom": 9, "magnetic_order": "none"}, "notes_on_the_results": {"notes": ["By Löwdin's projections, Br's p orbital along the axis of Vzz holds 1.84 electrons, and the two across it 1.81 each on average. These counts move charge from anions to cations, so they compare only between sites with like neighbours, and to about 0.03 electron. In our tests an imbalance of under 0.2 electron followed the gradient poorly.", "Where the asymmetry is near 1, Vzz's sign and axis say little."]}, "run_times": {"this_property": ["r²SCAN+rVV10 single point with electric field gradients (6 atoms, 256 k-points): 5 s on 4 vCPUs (AMD EPYC).", "r²SCAN+rVV10 single point (6 atoms, 256 k-points): 7 s on 4 vCPUs (AMD EPYC).", "Together these used 48 vCPU-seconds."]}}